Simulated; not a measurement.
{"conductor": "TaN (WC type)", "boundary": "(11-25) twin boundary", "disorientation_deg": 73, "series": ["The resistance of grain boundaries in TaN (WC type): twins by 180° on planes through [1-100]", "The resistance of the (11-25) twin boundary in WC type conductors"], "method": "Landauer transmission at zero bias between two semi-infinite perfect crystals, from plane-wave PAW DFT in our DFT code, in r²SCAN, PBEsol and LAK (the meta-GGA of Lebeda, Aschebrock and Kümmel), all on one structure. The junction's potential comes from a slab of 258 atoms, with about 25 Å or more of each crystal, k-points that span 57 Å or more, Fermi–Dirac occupations at 300 K and no search for lower electronic states. Each crystal's potential comes from a bulk run of its own. The plane waves fade out smoothly around 510 eV in r²SCAN, 480 eV in PBEsol and 570 eV in LAK. The conductance per area, G, is averaged over the electrons' energies at 300 K, with the atoms at rest, and is summed over 983 inequivalent k-points in r²SCAN, which the program refined. With G₁ and G₂ the perfect crystals' ballistic conductances, the specific resistance is 1/G − (1/G₁ + 1/G₂)/2, a formula that takes the arriving electrons' directions to be randomised. 1 fΩ m² is 10⁻¹⁵ Ω m². In r²SCAN, PBEsol and LAK we left out the program's second self-consistent run, at 300 K and on refined k-points.", "structure_found_by": "The clean boundary is flat, ordered and at 0 K. 1,993 trials on interatomic potentials, ranked by the learned potential PET-MAD, proposed its forms, at the crystal's own composition. r²SCAN relaxed the best in a periodic bicrystal, whose boundaries are about 14 Å apart, and this is the lowest that ended soundly, or the simplest that ties with it. It was then set between two perfect crystals at r²SCAN's lattice, which were held at the offset of that bicrystal's grains, and r²SCAN relaxed the 20 Å between them again, in a slab with about 7 Å or more of each.", "tests": "On 15 ordered grain boundaries in 11 conductors, 25 Å of each crystal in the slab changed the resistance by at most 0.5%. Relaxing a region about 10 Å thicker around each of those boundaries changed its resistance by at most 2%. As a second code, SIESTA with TBtrans repeated 200 of our smaller ordered boundaries in PBEsol, on the same structures and by the same formula. Of those, 95 had a guest, and 183 were drawn at random. It gave no result on 2 more. Our DFT code's whole resistance differed from SIESTA's by a median 1.3%, and by at most 20%.", "lab_check": "We found no usable measurement of the resistance of a boundary or fault in such a compound. On elemental metals' clean boundaries this method missed its lab check, as in earlier studies, since real polycrystals resisted up to several times as much.", "doubts": ["Some of these results are doubtful; see the notes after them."], "results": {"r²SCAN": {"specific_resistance_fOhm_m2": 185, "conductance_per_fOhm_m2": 0.004455, "perfect_crystal's_ballistic_conductance_per_fOhm_m2": 0.0251, "percent_of_channels_reflected": 82.3, "program's_estimate_of_the_k_sum's_error_in_the_conductance_percent": 1.0}, "PBEsol": {"specific_resistance_fOhm_m2": 69.6, "conductance_per_fOhm_m2": 0.01012, "perfect_crystal's_ballistic_conductance_per_fOhm_m2": 0.0342, "percent_of_channels_reflected": 70.4, "program's_estimate_of_the_k_sum's_error_in_the_conductance_percent": 0.9}, "LAK": {"specific_resistance_fOhm_m2": 447, "conductance_per_fOhm_m2": 0.002008, "perfect_crystal's_ballistic_conductance_per_fOhm_m2": 0.0197, "percent_of_channels_reflected": 89.8, "program's_estimate_of_the_k_sum's_error_in_the_conductance_percent": 1.0}, "PBEsol+SOC": {"no_result": "It ran out of memory."}}, "range_across_methods_as_percent_of_their_mean": 161.6, "resistivity_that_one_such_boundary_across_a_line_every_10_nm_would_add_uOhm_cm": {"r²SCAN": 1850, "PBEsol": 696, "LAK": 4470}, "copper_calculated_likewise": {"boundary": "Σ5 (210)[001] symmetric tilt boundary", "specific_resistance_fOhm_m2": {"r²SCAN": 0.142, "PBEsol": 0.14, "LAK": 0.146}, "this_boundary's_over_that": {"r²SCAN": 1300, "PBEsol": 500, "LAK": 3100}}, "the_boundary": {"about": "In r²SCAN, for the clean boundary in the periodic bicrystal. A bond joins unlike atoms within 2.78 Å. An atom is disturbed if its neighbours lie, as a root mean square, over a tenth of the shortest bond from their places in either grain.", "lattice_constants_A": [2.937, 2.937, 2.885], "energy_J_m2": 3.011, "excess_volume_A3_per_A2": 0.39, "repeat's_area_A2": 40.1, "the_boundary's_plane_is": "no mirror or glide plane", "disturbed_atoms_per_nm2": 47.4, "net_bonds_missing_per_nm2": 15.0, "shortest_distances_A": {"bicrystal": {"N–N": 2.52, "N–Ta": 1.98, "Ta–Ta": 2.76}, "bulk": {"N–N": 2.88, "N–Ta": 2.23, "Ta–Ta": 2.88}}}, "its_electrons": {"method": "r²SCAN", "percent_reflected_at_0.15_eV_below_the_Fermi_level_at_it_and_0.15_eV_above": [56, 85, 88], "least_and_most_Bader_charge_e": {"between_the_crystals": {"Ta": [1.26, 1.83], "N": [-1.7, -1.6]}, "in_the_lower_crystal": {"Ta": 1.66, "N": -1.66}}}, "structure": {"repeat_in_the_plane_A": [[5.0862, 0.0, 0.0], [-2.5431, 7.8877, 0.0]], "lower_crystal": {"fills_the_heights_below_A": 4.026, "vectors_A": [[5.0862, 0.0, 0.0], [2.5431, 7.8877, 0.0], [2.5431, 1.3665, 0.537]], "atoms_A": [["Ta", 4.19, 1.588, 6.846], ["N", 5.038, 2.427, 8.725]]}, "atoms_between_A": [["Ta", 4.19, 2.644, 4.159], ["N", -0.048, 7.271, 4.432], ["Ta", 1.647, 4.011, 4.697], ["N", -0.048, 0.749, 4.967], ["Ta", -0.896, 5.378, 5.235], ["N", 2.495, 2.117, 5.501], ["Ta", 1.647, 6.742, 5.775], ["N", -0.048, 3.486, 6.036], ["Ta", 1.647, 0.221, 6.308], ["N", 2.492, 4.855, 6.581], ["Ta", 4.191, 1.59, 6.841], ["N", -0.046, 6.217, 7.119], ["Ta", 1.647, 2.961, 7.378], ["N", 2.495, 7.58, 7.65], ["Ta", -0.898, 4.327, 7.917], ["N", 2.497, 1.063, 8.178], ["Ta", 1.645, 5.685, 8.482], ["N", -0.045, 2.434, 8.7], ["Ta", -0.897, 7.054, 9.002], ["N", 2.485, 3.812, 9.262], ["Ta", 4.196, 0.541, 9.521], ["N", -0.05, 5.171, 9.807], ["Ta", 1.658, 1.907, 10.044], ["N", 2.485, 6.531, 10.356], ["Ta", -0.894, 3.274, 10.574], ["N", 2.477, 0.044, 10.826], ["Ta", 1.612, 4.607, 11.25], ["N", -0.015, 1.42, 11.386], ["Ta", -0.937, 5.979, 11.688], ["N", 2.566, 2.748, 11.807], ["Ta", 1.587, 7.433, 12.184], ["N", -0.142, 4.109, 12.35], ["Ta", 1.731, 1.18, 12.826], ["N", 2.431, 5.547, 13.111], ["N", -0.055, 6.998, 13.278], ["Ta", 4.293, 2.305, 13.329], ["Ta", -1.709, 6.965, 14.373], ["N", 2.621, 2.308, 14.515], ["Ta", 0.831, 5.689, 14.709], ["N", 0.167, 1.006, 15.046], ["Ta", 3.427, 4.233, 15.28], ["N", 0.026, 7.419, 15.761], ["Ta", 0.936, 2.846, 15.767], ["N", 2.526, 6.113, 16.138], ["Ta", 3.47, 1.429, 16.295], ["N", 0.038, 4.721, 16.626], ["Ta", 0.906, 0.118, 16.95], ["N", 2.615, 3.357, 17.138], ["Ta", 0.876, 6.607, 17.476], ["N", 0.056, 2.009, 17.691], ["Ta", -1.654, 5.24, 17.978], ["N", 2.601, 0.629, 18.259], ["Ta", 0.896, 3.876, 18.496], ["N", 2.59, 7.143, 18.804], ["Ta", 3.444, 2.511, 19.033], ["N", 0.042, 5.769, 19.331], ["Ta", 0.896, 1.154, 19.594], ["N", 2.591, 4.402, 19.849], ["Ta", 0.896, 7.672, 20.137], ["N", 0.047, 3.042, 20.387], ["Ta", -1.649, 6.3, 20.667], ["N", 2.593, 1.679, 20.928], ["Ta", 0.895, 4.932, 21.198], ["N", 0.05, 0.31, 21.472], ["Ta", 3.439, 3.566, 21.734], ["N", 0.048, 6.828, 22.007], ["Ta", 0.896, 2.202, 22.275], ["N", 2.591, 5.46, 22.54], ["Ta", 3.439, 0.835, 22.814], ["N", 0.048, 4.095, 23.075], ["Ta", -1.647, 7.355, 23.351], ["N", 2.592, 2.729, 23.612]], "upper_crystal": {"fills_the_heights_above_A": 23.751, "vectors_A": [[-5.0862, 0.0, 0.0], [-2.5431, -7.8877, 0.0], [-2.5431, -1.3665, 0.537]], "atoms_A": [["Ta", -1.647, 6.299, 20.664], ["N", -2.495, 5.46, 22.543]]}}, "notes_on_the_results": {"doubts": ["In r²SCAN, PBEsol and LAK: a crystal has few channels. "]}, "run_times": ["r²SCAN relaxation between two leads, in our DFT code (124 atoms): 645 s on 32 vCPUs (AMD EPYC 9755).", "r²SCAN transmission in our DFT code (258 atoms): 707 s on one H100.", "PBEsol transmission in our DFT code (258 atoms): 623 s on one H100.", "LAK transmission in our DFT code (258 atoms): 976 s on one H100.", "transmission in our DFT code, with no result as it ran out of memory, 3 runs: 6 s each on one H100.", "PBEsol+SOC transmission in our DFT code, in which at least one calculation stopped for want of memory, 3 runs: 9 to 12 s each on 32 vCPUs (Intel Xeon)."]}